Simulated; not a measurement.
{"formula": "ScInS3", "space_group": "Cmc2_1", "property": "Pockels effect", "method": {"name": "r²SCAN perturbation theory for χ⁽²⁾, the Raman tensors and the Born charges, and r²SCAN+rVV10 finite displacements for the vibrations at Γ, in a clamped cell at 0 K and at low optical frequency", "program": "The DFT code, with our own scripts for combining those by Veithen, Gonze and Ghosez's formula", "known_error": "In our tests on ten bulk crystals with gaps over 1.5 eV in r²SCAN, a main entry was typically 16% from the measured one and 0.6 to 1.3 times it, but three or four times off against films of AlN and GaN, and other entries were rougher."}, "notes": ["r is in Voigt's notation, with x, y and z along a, b and c. Symmetry gives the entries that aren't listed, and all change sign in the inverted crystal.", "Each largest value is over all polarisations of the light and directions of the field. The field's sense, which isn't given, is the one that makes r positive, and its parts' signs follow that.", "A field E changes the refractive index n by −n³rE/2.", "The remaining notes are on the crystal's structure and ground state.", "The gap in r²SCAN+rVV10 is typically 20 to 30% too narrow, by our tests."], "values": {"largest_r_pm_per_V": 4.01, "largest_n3r_pm_per_V": 73.5, "largest_n3r_over_the_permittivity_along_the_field_pm_per_V": 5.32, "of_the_largest_r": {"light_polarised": "along c", "field": "along c", "electrons_part_pm_per_V": 1.41, "ions_part_pm_per_V": 2.6, "clamped_permittivity_along_the_field": 13.8, "vibrations_that_give_most": [{"frequency_cm-1": 228, "part_pm_per_V": 2.09, "kinetic_energy": "60% on S and 35% on Sc"}, {"frequency_cm-1": 206, "part_pm_per_V": 0.66, "kinetic_energy": "85% on S and 12% on Sc"}, {"frequency_cm-1": 372, "part_pm_per_V": -0.47, "kinetic_energy": "82% on S"}]}, "r_pm_per_V": {"r33": 4.01, "r23": -2.34, "r51": -1.82, "r13": -1.25, "r42": -1.23}, "electrons_parts_pm_per_V": {"r33": 1.41, "r23": -0.65, "r51": -1.52, "r13": -1.61, "r42": -0.47}, "ions_parts_pm_per_V": {"r33": 2.6, "r23": -1.69, "r51": -0.3, "r13": 0.36, "r42": -0.77}, "refractive_indices_for_light_polarised": {"along a": 2.563, "along b": 2.244, "along c": 2.637}}, "structure": {"cell": {"a": 3.87, "b": 19.009, "c": 6.332}, "sites": [["Sc", "4a", 0, 0.1698, 0], ["In", "4a", 0, 0.3897, 0.0615], ["S", "4a", 0, 0.0602, 0.7466], ["S", "4a", 0, 0.2738, 0.2669], ["S", "4a", 0, 0.3924, 0.682]], "relaxed_in": "r²SCAN+rVV10", "starting_structure": "a calculated one from the Alexandria database"}, "ground_state": {"method": "r²SCAN+rVV10", "program": "dft", "energy_above_hull_meV_per_atom": 52, "magnetic_order": "none"}, "notes_on_the_results": {"notes": ["The electrons' response keeps r²SCAN's own gap, which is about 2.0 eV on its k-mesh, though a mesh can miss the band edges. The cell is clamped, as above its acoustic resonances, so the part that a piezoelectric strain adds is left out.", "The product n³r is largest for about the same light and field as r.", "The ratio of n³r to the clamped permittivity along the field is largest for about the same light and field as r."]}, "run_times": {"this_property": ["r²SCAN DFPT Raman tensors and χ⁽²⁾ with their ground state (10 atoms, 36 k-points, 243-point k-mesh for the density and further k-points of its own for the field's response): 8 s on one H100 GPU.", "r²SCAN+rVV10 finite-difference Γ-point phonons with their ground state (10 atoms, 60 k-points): 35 s on 16 vCPUs (AMD EPYC).", "r²SCAN DFPT permittivity and Born charges with their ground state (10 atoms, 60 k-points, further k-points of its own for the field's response): 79 s on 4 vCPUs (Intel Xeon Platinum 8375C).", "Together these used 15 vCPU-minutes and 8 s of an H100."]}}